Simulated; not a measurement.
{"material": "amorphous Sb₂₅Ag₇Ge₇Se₆₁", "nominal_atomic_percent": {"Ag": 7.0, "Ge": 7.0, "Sb": 25.0, "Se": 61.0}, "how_its_cells_were_made": "The learned potential PET-MAD-S 1.6 cooled 6 melts of about 100 atoms (starting temperature 1100 to 1200 K) at 8.5 to 9.5 K/ps, under 1 GPa and with its pressure corrected to DFT's, to 45% of their starting temperature, and then to 300 K in a few ps. VASP, in r²SCAN+rVV10 without spin, then relaxed each glass's atoms and volume at 0 K. The melts were cooled under a load, which was chosen to bring six trial glasses near their measured densities. So fast a quench leaves more disorder than a real glass has, and the composition may really crystallise or unmix.", "cell": "Number 2 of 6. One cell's values scatter about the glass's.", "atoms_in_the_cell": {"Ag": 7, "Ge": 7, "Sb": 25, "Se": 61}, "structure": {"method": "A learned potential's quench, last relaxed in r²SCAN+rVV10 by our DFT code.", "cubic_cell_side_angstrom": 14.276, "positions_angstrom": {"Ag": [[6.28, 11.54, 7.69], [8.03, 9.38, 6.87], [0.65, 6.75, 4.72], [9.99, 2.15, 6.95], [8.21, 6.4, 12.5], [3.44, 4.83, 7.05], [8.56, 0.25, 2.09]], "Ge": [[7.28, 4.67, 5.24], [12.03, 9.34, 1.69], [4.56, 6.16, 12.61], [4.11, 9.09, 6.15], [9.61, 5.79, 8.1], [6.66, 0.75, 9.43], [12.39, 7.84, 12.34]], "Sb": [[0.3, 11.83, 12.66], [11.31, 11.88, 7.29], [4.04, 12.95, 12.34], [4.84, 2.0, 4.03], [1.66, 8.23, 8.68], [9.69, 11.55, 14.13], [9.41, 3.57, 2.59], [3.96, 7.47, 2.81], [5.44, 9.55, 10.8], [9.36, 2.7, 9.77], [1.55, 0.07, 1.0], [12.66, 1.35, 8.93], [5.44, 11.44, 3.83], [1.9, 1.9, 6.11], [13.66, 5.12, 8.34], [10.7, 9.7, 9.93], [0.8, 12.95, 6.91], [2.47, 0.93, 9.75], [8.27, 12.57, 11.03], [11.47, 1.81, 0.07], [12.72, 5.33, 1.12], [1.16, 6.54, 12.25], [6.86, 8.93, 0.85], [10.54, 7.22, 4.04], [9.07, 12.78, 4.34]], "Se": [[6.27, 6.16, 14.23], [13.55, 8.77, 14.2], [9.75, 5.21, 10.43], [13.72, 3.0, 0.78], [4.92, 4.57, 4.86], [3.6, 8.32, 12.28], [5.14, 13.27, 9.71], [2.04, 12.73, 4.45], [9.93, 10.56, 5.3], [7.52, 11.3, 2.26], [1.74, 5.85, 9.77], [10.24, 8.0, 7.72], [3.67, 11.06, 7.26], [8.99, 13.96, 13.78], [2.45, 8.82, 4.45], [11.26, 1.73, 11.17], [11.73, 11.7, 1.5], [10.76, 11.97, 11.65], [5.43, 5.57, 10.48], [0.92, 5.51, 2.4], [10.16, 4.11, 14.23], [2.26, 11.93, 0.15], [7.34, 5.48, 7.46], [8.71, 13.95, 8.8], [6.1, 0.46, 1.12], [0.25, 13.19, 2.96], [2.19, 11.95, 10.81], [8.16, 2.48, 5.01], [7.95, 6.07, 3.46], [3.23, 1.14, 12.23], [10.1, 7.94, 1.54], [1.85, 7.41, 1.31], [5.58, 2.76, 1.65], [4.08, 2.99, 9.02], [4.35, 13.71, 2.4], [0.89, 4.36, 6.29], [11.66, 4.82, 3.56], [11.16, 4.53, 6.84], [2.3, 2.44, 3.62], [7.96, 10.37, 9.46], [5.7, 1.99, 7.63], [4.44, 9.61, 1.43], [6.85, 7.42, 10.28], [10.87, 1.33, 2.65], [13.44, 11.19, 6.0], [6.2, 8.89, 5.08], [13.2, 13.16, 9.26], [2.75, 4.65, 13.06], [10.83, 14.09, 5.95], [3.95, 7.34, 7.76], [13.94, 14.24, 13.37], [6.77, 13.06, 5.55], [13.85, 0.84, 6.01], [0.43, 2.57, 10.09], [13.36, 8.99, 10.54], [12.94, 8.63, 3.7], [12.96, 5.51, 12.23], [7.28, 2.14, 11.25], [13.94, 7.46, 7.1], [6.8, 10.37, 12.92], [10.09, 8.35, 12.22]]}}, "density": {"method": "The volume that VASP's r²SCAN+rVV10 gave after the learned potential's quench.", "known_error": "It was about 4% under the measured density in 32 chalcogenide glasses and films.", "g_per_cm3": 5.21}, "thermal_conductivity": {"method": "Calculated by the harmonic theory of Allen and Feldman, in r²SCAN+rVV10 without spin, by our plane-wave PAW DFT code. That relaxed the cell's atoms again at its volume, to 0.003 eV/Å, and found its force constants by perturbation theory, at 420 eV and Γ. They were interpolated to 4×4×4 wavevectors, with the long-ranged forces of the Born charges. A mode's diffusivity sums its couplings to the others by the heat flux, and we gave that sum's delta function a Gaussian's standard deviation of 0.36 meV, which is four spacings of the lower half of the modes. The modes have Bose–Einstein statistics, and the structure is frozen at every temperature. Anharmonicity, the long free paths of sound waves, any electrons' heat and a film's interfaces are left out.", "known_error": "It usually reads low, and it failed its check on changes. For about 35 chalcogenide glasses and films at room temperature, it gave a median of about 0.75 of the measured value, and 0.6 to 1.15 for eight in ten. Most bulk selenides read about 0.7, as did Ge₂Sb₂Te₅, the best-measured film, while one laboratory's films and two Te-rich glasses mostly read high. It followed the changes among bulk Ge–Ga–Se glasses, but among like tellurides it did worse than assuming none. Other temperatures are unchecked, and many such glasses soften or crystallise below 600 K.", "at_300_k_w_per_m_k": 0.168, "along_x_y_and_z_at_300_k_w_per_m_k": [0.18, 0.162, 0.163], "by_temperature_w_per_m_k": {"100 K": 0.152, "150 K": 0.162, "200 K": 0.165, "250 K": 0.167, "300 K": 0.168, "400 K": 0.169, "500 K": 0.17, "600 K": 0.17}}, "dielectric_response": {"method": "Perturbation theory in r²SCAN+rVV10 by our DFT code, on one shifted k-point, with the ions' part from the harmonic modes at Γ. One soft mode can dominate that part in a cell.", "known_error": "These weren't checked against measurements, and defect levels in a quenched cell's gap can inflate them. In 99 chalcogenide cells the electronic constant was a median 6% above that of a method in VASP, and the static one 9%.", "electronic_dielectric_constant": 10.1, "static_dielectric_constant": 24.3, "mean_born_charges_e": {"Ag": 1.14, "Ge": 2.58, "Sb": 3.34, "Se": -1.8}}, "run_times": ["r²SCAN+rVV10 relaxation, perturbation theory with a field and Allen–Feldman sums in our DFT code (100 atoms): 3,061 s on 16 vCPUs (AMD EPYC)."]}